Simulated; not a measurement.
{"formula": "Y5RuZn4", "space_group": "P4/mmm", "property": "plasma frequency and Fermi velocity", "method": {"name": "r²SCAN", "program": "The DFT code and BoltzTraP2 26.3.1", "known_error": "In our tests on 28 metals, its plasma frequencies missed the measured ones by 13% in the median and were mostly too high, most of all in the magnets Fe and FeSn, at 1.7 and 2.6 times the measured."}, "notes": ["BoltzTraP2 interpolated the bands from 264 irreducible k-points. The sums over the Fermi surface are at 300 K, without spin–orbit coupling. The plasma frequency is Drude's, unscreened. All electrons are taken to have one mean free path λ, which isn't calculated. Correlations that make electrons heavier are left out."], "structure": {"cell": {"a": 3.518, "c": 17.795}, "sites": [["Y", "1a", 0, 0, 0], ["Y", "2g", 0, 0, 0.2033], ["Y", "2g", 0, 0, 0.409], ["Ru", "1d", 0.5, 0.5, 0.5], ["Zn", "2h", 0.5, 0.5, 0.1012], ["Zn", "2h", 0.5, 0.5, 0.3035]], "relaxed_in": "r²SCAN", "starting_structure": "a calculated one from the Alexandria database"}, "values": {"plasma_frequency_eV": 3.89, "rms_fermi_velocity_1e5_m_per_s": 4.18, "resistivity_times_mean_free_path_1e-16_ohm_m2": 14.5, "lowest_plasma_frequency_eV": 3.57, "highest_plasma_frequency_eV": 4.03, "resistivity_times_mean_free_path_along_best_axis_1e-16_ohm_m2": 13.6, "resistivity_times_mean_free_path_along_worst_axis_1e-16_ohm_m2": 16.8}, "ground_state": {"method": "r²SCAN", "program": "dft", "energy_above_hull_meV_per_atom": 14, "magnetic_order": "none"}, "notes_on_the_results": {"notes": ["The plasma frequency is 4.03 eV in the ab plane and 3.57 along c, with a root mean square of 3.89. On their own k-mesh, these sums have 0.73 states per eV and atom at the Fermi level.", "The resistivity times λ is 13.6 × 10⁻¹⁶ Ω m² in the ab plane and 16.8 along c, with a harmonic mean of 14.5."]}, "run_times": {"this_property": ["r²SCAN single point with band energies (10 atoms, 256 k-points, bands at 56 k-points): 19 s on 4 vCPUs (AMD EPYC).", "r²SCAN single point with band energies, 4 runs (10 atoms, 256 k-points): from 11 s (bands at 112 k-points) to 17 s (bands at 320 k-points) on 16 vCPUs (AMD EPYC), summing to 58 s.", "BoltzTraP2, band interpolation and Boltzmann transport, 3 runs (10 atoms, 8 bands): from 3 s (56 irreducible k-points) to 4 s (264 irreducible k-points) on 4 vCPUs (AMD EPYC), summing to 11 s.", "Together these used 17 vCPU-minutes."]}}